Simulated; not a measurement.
{"reaction": "FeCpI(CO)2 → FeCp(CO)2 + I", "what": "Loss of I from dicarbonyl(cyclopentadienyl)iodoiron as a radical, in the gas", "ligands": {"Cp": "cyclopentadienyl", "CO": "carbonyl"}, "about": "Each species is calculated as one uncharged molecule in vacuum, in its lowest form found, whatever its form in a real solid, liquid or vapour. Molecules are chosen to fill series, and some have never been made.", "series": ["Loss of X from FeCp(CO)2X as a radical, in the gas"], "method": {"program": "The DFT code, in Gaussian basis sets, with all electrons and scalar relativity (X2C).", "structures": "Shapes, conformers and spins were searched with the learned potential OrbMol-v2. The lowest few of each spin were then relaxed in PBE0-D3(BJ), which also gave the harmonic vibrations. That used x2c-TZVPPall on C and H, and the energies' basis on other atoms.", "energies": "Single points on those structures, each with a search for lower electronic states, in x2c-TZVPPall (quadruple zeta from K on) with added diffuse functions, and with no counterpoise correction. Open shells are unrestricted, and so is a singlet where that lowers it. Each species has the spin that is lowest in ωB97M-V, which is the main method. ωB97M(2) is a double hybrid. Its second-order term can fail badly for a partly filled d shell, above all in the first row.", "CCSD(T)": "On restricted Hartree–Fock orbitals, in x2c-TZVPPall, plus MP2's change on going to x2c-QZVPPall with added diffuse functions. Hf to Hg instead have cc-pwCVTZ-PP and cc-pwCVQZ-PP, with core potentials. The valence is correlated, with any shells just under it, and the rest is frozen. It isn't extrapolated to a complete basis.", "thermal_terms": "An ideal gas at 1 bar, of rigid rotors with PBE0-D3(BJ)'s unscaled harmonic vibrations. The entropy of modes under about 100 cm⁻¹ is damped by Grimme's formula. Only one conformer counts, so entropies and free energies of floppy molecules are rough. All the methods share these terms, and the spin–orbit shift.", "charges_and_bond_orders": "Intrinsic charges and spin populations come from the DFT code's own form of intrinsic atomic orbitals, and bond orders are Wiberg–Mayer indices in similar orbitals.", "spin_orbit_coupling": "Its shift is that of self-consistent two-component PBE0, in a triple-zeta basis with spin–orbit core potentials on heavy atoms. A light degenerate radical has its first-order lowering instead, and a free F, Cl or Br atom has its hydride's shift plus that lowering (an atom's from the DFT code's built-in PBE atom)."}, "check_against_measurements": "On 30 measured transition metals' bond enthalpies (nearly all to F, Cl or methyl, and none of them to Zr or Hf), ωB97M-V is off by a mean of 18 kJ/mol (4.8%), and passes the marks that were set beforehand. Its changes between like molecules are 23% off, and 47 of the 49 clear ones have the right sign. The other methods' mean errors are PBE0-D3(BJ) 3.7%, r²SCAN-D4 6.2%, ωB97M(2) 5.3%, CCSD(T) 3.8% on 25. CCSD(T)'s leaves out 1 case with a free Cu atom or opposed spins, withheld by a rule made after this check showed that such values can be far off.", "check_of_the_search": "Of 139 random reactions that were searched again, with 2.5 times the effort and other random starts, 0 of 263 species and 2 of 32 saddles came out over 4 kJ/mol lower. The largest fall in a barrier was 41 kJ/mol (13%). The reaction enthalpies moved by a mean of 0.1 kJ/mol (0.04%). That leaves out 1 whose repeat hadn't ended.", "doubts": ["Some of these results are doubtful; see the notes after them."], "products_less_reactants": {"enthalpy_at_298_K_kJ_per_mol": {"ωB97M-V": 188.3, "PBE0-D3(BJ)": 188.4, "r²SCAN-D4": 195.3, "ωB97M(2)": 247.0, "CCSD(T)": 217.7}, "agreement": "The 5 values agree on its sign. They span 59 kJ/mol, or 31% of ωB97M-V's.", "its_parts_kJ_per_mol": {"ωB97M-V electronic energy": 223.4, "spin–orbit shift": -30.8, "PBE0-D3(BJ) zero-point energy": -6.0, "heating to 298 K": 1.7}, "PBE0-D3(BJ)_entropy_at_298_K_J_per_mol_K": 143, "ωB97M-V_Gibbs_energy_at_1_bar_kJ_per_mol": {"298 K": 146, "500 K": 116, "700 K": 86}, "D3(BJ)_dispersion's_part_of_PBE0's_value_kJ_per_mol": 16.6}, "the_broken_bond_in_PBE0-D3(BJ)": {"ligand": "I", "distances_Å": {"Fe–I": 2.588}, "bond_order": 0.56, "relaxed_force_constant_N_per_m": 130, "ligand's_intrinsic_charge_e": -0.37, "ligand's_Bader_charge_e": -0.41, "electronic_energy_to_part_the_unrelaxed_fragments_kJ_per_mol": 234, "their_relaxation_afterwards_kJ_per_mol": {"the rest": -11, "the ligand": 0}}, "ceilings_on_the_rate": {"method": "A rough ceiling, as no path was searched: the equilibrium constant, times the rate at which the two products would rejoin if every collision of hard spheres 5 Å across did so, and at most kT/h. A barrier to rejoining, a change of spin or the need to line up makes the real rate lower, perhaps by powers of ten. It's the forward rate alone, in the high-pressure limit, so a small molecule at a reactor's pressure can be far slower, and a surface far faster. The rates aren't checked against measurements, and an error of 10 kJ/mol changes one 8-fold at 300 °C. The methods share their entropies, whose error can be tenfold too, and isn't in the spread.", "200 °C": {"log10_of_the_rate_per_s": {"ωB97M-V": -3.6, "PBE0-D3(BJ)": -3.6, "r²SCAN-D4": -4.4, "ωB97M(2)": -10.1, "CCSD(T)": -6.8}, "spread_across_methods_in_powers_of_ten": 6.5, "in_ωB97M-V": {"set_by": "the products' parting", "ΔH_kJ_per_mol": 188, "log10_of_the_prefactor_of_exp(−ΔH/RT)_per_s": 17.2}}, "300 °C": {"log10_of_the_rate_per_s": {"ωB97M-V": 0.0, "PBE0-D3(BJ)": 0.0, "r²SCAN-D4": -0.6, "ωB97M(2)": -5.3, "CCSD(T)": -2.7}, "spread_across_methods_in_powers_of_ten": 5.3, "in_ωB97M-V": {"set_by": "the products' parting", "ΔH_kJ_per_mol": 188, "log10_of_the_prefactor_of_exp(−ΔH/RT)_per_s": 17.2}}, "400 °C": {"log10_of_the_rate_per_s": {"ωB97M-V": 2.6, "PBE0-D3(BJ)": 2.6, "r²SCAN-D4": 2.0, "ωB97M(2)": -2.0, "CCSD(T)": 0.3}, "spread_across_methods_in_powers_of_ten": 4.6, "in_ωB97M-V": {"set_by": "the products' parting", "ΔH_kJ_per_mol": 188, "log10_of_the_prefactor_of_exp(−ΔH/RT)_per_s": 17.1}}}, "species": [{"species": "FeCpI(CO)2", "name": "dicarbonyl(cyclopentadienyl)iodoiron", "formula": "C7H5FeIO2", "spin": "singlet", "spins_tried": ["singlet", "triplet", "quintet"], "starts_relaxed": {"by the learned potential": 38, "by DFT, until clearly higher": 4}, "in_PBE0-D3(BJ)": {"bonds_to_the_centre": [{"ligand": "Cp", "count": 1, "binds": "by 5 of its 5 possible donor atoms", "distances_Å": {"Fe–C": [2.068, 2.069, 2.094, 2.094, 2.11]}, "sum_of_those_bonds'_orders": 1.37, "ligand's_intrinsic_charge_e": -0.2}, {"ligand": "I", "count": 1, "distances_Å": {"Fe–I": 2.588}, "bond_order": 0.56, "relaxed_force_constant_N_per_m": 130, "ligand's_intrinsic_charge_e": -0.37}, {"ligand": "CO", "count": 2, "distances_Å": {"Fe–C": 1.763}, "bond_order": 0.89, "relaxed_force_constant_N_per_m": 303, "ligand's_intrinsic_charge_e": -0.05}], "angles_degrees": {"C–Fe–C": [94], "C–Fe–Cp": [126], "C–Fe–I": [87], "Cp–Fe–I": [124]}, "centre's_charge_e": {"intrinsic": 0.67, "Bader": 0.8}, "dipole_moment_D": 5.32, "highest_filled_level_eV": -6.31, "orbital_gap_eV": 4.51, "zero_point_energy_kJ_per_mol": 274.1, "entropy_at_298_K_J_per_mol_K": 439, "strongest_harmonic_infrared_bands_[cm⁻¹,km/mol]": [[583, 62], [592, 84], [649, 53], [2122, 743], [2153, 680]], "atoms_Å": "Fe 0.000 0.000 0.000; C 1.450 1.514 -0.238; C 1.071 1.409 1.118; C 1.371 0.082 1.547; C 1.921 -0.618 0.452; C 1.968 0.271 -0.663; H 1.295 2.375 -0.867; H 0.626 2.188 1.715; H 1.192 -0.324 2.530; H 2.235 -1.650 0.456; H 2.321 0.036 -1.654; I -1.577 1.288 -1.597; C -1.379 -0.182 1.083; O -2.239 -0.296 1.817; C -0.372 -1.449 -0.933; O -0.569 -2.398 -1.527"}}, {"species": "FeCp(CO)2", "name": "dicarbonyl(cyclopentadienyl)iron", "formula": "C7H5FeO2", "spin": "doublet", "⟨S²⟩_in_ωB97M-V": 0.769, "spins_tried": ["doublet", "quartet"], "starts_relaxed": {"by the learned potential": 30, "by DFT, until clearly higher": 2}, "in_PBE0-D3(BJ)": {"bonds_to_the_centre": [{"ligand": "Cp", "count": 1, "binds": "by 5 of its 5 possible donor atoms", "distances_Å": {"Fe–C": [2.106, 2.115, 2.122, 2.132, 2.145]}, "sum_of_those_bonds'_orders": 1.06, "ligand's_intrinsic_charge_e": -0.42}, {"ligand": "CO", "count": 2, "distances_Å": {"Fe–C": 1.753}, "bond_order": 1.02, "relaxed_force_constant_N_per_m": 332, "ligand's_intrinsic_charge_e": -0.14}], "angles_degrees": {"C–Fe–C": [93], "C–Fe–Cp": [130]}, "centre's_charge_e": {"intrinsic": 0.71, "Bader": 0.79}, "centre's_intrinsic_spin_population": 1.11, "dipole_moment_D": 2.63, "highest_filled_level_eV": -6.19, "orbital_gap_eV": 4.37, "zero_point_energy_kJ_per_mol": 268.1, "entropy_at_298_K_J_per_mol_K": 401, "strongest_harmonic_infrared_bands_[cm⁻¹,km/mol]": [[589, 55], [667, 54], [831, 58], [2061, 1104], [2118, 964]], "atoms_Å": "Fe 0.000 0.000 0.000; C 1.154 -0.134 1.803; C -0.190 -0.562 2.030; C -0.439 -1.693 1.219; C 0.713 -1.932 0.438; C 1.704 -0.967 0.814; H 1.643 0.698 2.284; H -0.884 -0.119 2.727; H -1.370 -2.235 1.161; H 0.843 -2.721 -0.285; H 2.698 -0.895 0.401; C 0.605 0.276 -1.622; O 1.049 0.466 -2.659; C -0.745 1.585 0.101; O -1.196 2.633 0.193"}}, {"species": "I", "name": "iodine atom", "formula": "I", "smiles": "[I]", "spin": "doublet", "⟨S²⟩_in_ωB97M-V": 0.753}], "notes_on_the_results": {"doubts": ["ωB97M-V's reaction energy is 29 kJ/mol below CCSD(T)'s 253 (both electronic), so the main value is unsure.", "The reaction energy by ωB97M(2) lies 52 kJ/mol outside the range of ωB97M-V, PBE0-D3(BJ) and r²SCAN-D4. Either side may be wrong, as where one determinant describes a species badly.", "CCSD(T) is unsure for FeCpI(CO)2, whose T1 diagnostic is 0.049.", "CCSD(T) is unsure for FeCp(CO)2, whose T1 diagnostic is 0.043."]}, "run_times": ["search over shapes, conformers and spins, with the learned potential OrbMol-v2, 2 runs (15 to 16 atoms): 77 to 102 s each on 4 vCPUs (AMD EPYC, Intel Xeon).", "PBE0-D3(BJ) relaxations and vibrations, in the DFT code, 2 runs (15 to 16 atoms): 569 to 2,030 s each on 8 vCPUs (AMD EPYC).", "single points in four functionals, with PBE0's charges and bond orders, in the DFT code, 2 runs (15 to 16 atoms): 340 to 1,117 s each on 8 vCPUs (AMD EPYC).", "PBE0-D3(BJ) relaxations and vibrations, in the DFT code (1 atoms): 6 s on 4 vCPUs (AMD EPYC).", "single points in four functionals, with PBE0's charges and bond orders, in the DFT code (1 atoms): 7 s on 4 vCPUs (AMD EPYC).", "PBE0 single points without and with spin–orbit coupling, in the DFT code, 2 runs (15 to 16 atoms): 92 to 183 s each on 8 vCPUs (AMD EPYC).", "CCSD(T) in a triple-zeta basis, and MP2 in a quadruple-zeta one, in the DFT code, 2 runs (15 to 16 atoms): 35 to 68 s each on one H200.", "PBE0 single points without and with spin–orbit coupling, in the DFT code (1 atoms): 4 s on 4 vCPUs (AMD EPYC).", "CCSD(T) in a triple-zeta basis, and MP2 in a quadruple-zeta one, in the DFT code (1 atoms): 5 s on 4 vCPUs (AMD EPYC).", "PBE0-D3(BJ) single points of the two unrelaxed fragments, in the DFT code (15 atoms): 24 s on 8 vCPUs (AMD EPYC)."]}